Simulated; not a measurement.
{"conductor": "W (bcc)", "boundary": "Σ7 (321)[-111] symmetric tilt boundary", "disorientation_deg": 38.2, "guest": "Ni", "series": ["The resistance that guests add to the Σ7 (321)[-111] symmetric tilt boundary of W (bcc)", "The resistance that Ni adds to conductors' grain boundaries"], "method": "Landauer transmission at zero bias between two semi-infinite perfect crystals, from plane-wave PAW DFT in our DFT code, in r²SCAN, PBEsol, LAK (the meta-GGA of Lebeda, Aschebrock and Kümmel) and PBEsol+SOC (with spin–orbit coupling), all on one structure. The junction's potential comes from a slab of 59 atoms, with about 15 Å or more of each crystal, k-points that span 38 Å or more, a Gaussian smearing of 0.1 eV and no search for lower electronic states. Each crystal's potential comes from a bulk run of its own. The plane waves fade out smoothly around 480 eV in r²SCAN, 360 eV in PBEsol, 570 eV in LAK and 360 eV in PBEsol+SOC. The conductance per area, G, is averaged over the electrons' energies at 300 K, with the atoms at rest, and is summed over 2,006 inequivalent k-points in r²SCAN, which the program refined. With G₁ and G₂ the perfect crystals' ballistic conductances, the specific resistance is 1/G − (1/G₁ + 1/G₂)/2, a formula that takes the arriving electrons' directions to be randomised. 1 fΩ m² is 10⁻¹⁵ Ω m². Those sizes and methods are of the cell with 5.32 guests per nm². The clean boundary has the same cutoffs, in its own repeat.", "structure_found_by": "The clean boundary is flat, ordered and at 0 K. 3,081 trials on interatomic potentials, ranked by the learned potential PET-MAD, proposed its forms. r²SCAN relaxed the best in a periodic bicrystal, whose boundaries are about 13 Å apart, and this is the lowest that ended soundly, or the simplest that ties with it. It was then set between two perfect crystals at r²SCAN's lattice, which were held at the offset of that bicrystal's grains, and r²SCAN relaxed the 20 Å between them again, in a slab with about 7 Å or more of each. At 1.06 guests per nm², a learned potential proposed the guest's sites, r²SCAN relaxed 7 of them, and the lowest sound one was taken. Each denser cell starts from that site in a smaller repeat, with no new search, so it needn't be the lowest form at its coverage, and whether it would form wasn't calculated. Every cell was relaxed as a bicrystal with guests at one of its two boundaries, whose grains could part and slide, and then between perfect crystals as the clean one was. The guests are an ordered array, and not a random one. The dilute guest had no moment over 0.1 μB, so no cell has spin.", "tests": "On 15 ordered grain boundaries in 11 conductors, 25 Å of each crystal in the slab changed the resistance by at most 0.5%. Relaxing a region about 10 Å thicker around each of those boundaries changed its resistance by at most 2%. As a second code, SIESTA with TBtrans repeated 200 of our smaller ordered boundaries in PBEsol, on the same structures and by the same formula. Of those, 95 had a guest, and 183 were drawn at random. It gave no result on 2 more. Our DFT code's whole resistance differed from SIESTA's by a median 1.3%, and by at most 20%. In seven null tests, in which the guest was the host's own atom in a shaken supercell, the resistance came within 1.5% of the clean boundary's, and our margin for a real change is twice that. Without the refined run, what the guests add in the main method moved by a median 0.2% of the clean boundary's resistance, and by at most 3%, in 51 cells of 19 cases. A null test at copper's coherent twin was then 3.6% off, so without that run the margin is 7% at a boundary that reflects under a tenth.", "lab_check": "We found no usable measurement of what a known amount of an impurity adds to a boundary's resistance. On elemental metals' clean boundaries this method missed its lab check, as in earlier studies, since real polycrystals resisted up to several times as much.", "the_dilute_site": {"about": "In r²SCAN, PBEsol and RPBE, on r²SCAN's structures, scaled to each method's lattice, at a fixed length and at 0 K. A negative energy favours the boundary over the guest's lowest site in the bulk. In 20 tests, twice the area moved such an energy by about 0.04 eV on average (3 to 6% of the mean size), and by 0.2 eV at most. The lab check above isn't of these energies.", "sort": "in place of W", "distance_from_the_boundary's_plane_A": 0.65, "segregation_energy_eV": {"r²SCAN": -1.43, "PBEsol": -1.36, "RPBE": -1.23}}, "by_coverage": [{"guests_per_nm2": 1.06, "guests'_spacing_along_their_rows_and_between_those_A": [9.4, 10.1], "doubts": ["Some of these results are doubtful; see the notes after them."], "results": {"r²SCAN": {"specific_resistance_fOhm_m2": 1.3, "conductance_per_fOhm_m2": 0.3989, "perfect_crystal's_ballistic_conductance_per_fOhm_m2": 0.832, "percent_of_channels_reflected": 52.0, "program's_estimate_of_the_k_sum's_error_in_the_conductance_percent": 0.8}, "PBEsol": {"specific_resistance_fOhm_m2": 1.21, "conductance_per_fOhm_m2": 0.4348, "perfect_crystal's_ballistic_conductance_per_fOhm_m2": 0.914, "percent_of_channels_reflected": 52.4, "program's_estimate_of_the_k_sum's_error_in_the_conductance_percent": 0.7}, "LAK": {"specific_resistance_fOhm_m2": 1.58, "conductance_per_fOhm_m2": 0.3384, "perfect_crystal's_ballistic_conductance_per_fOhm_m2": 0.726, "percent_of_channels_reflected": 53.4, "program's_estimate_of_the_k_sum's_error_in_the_conductance_percent": 0.8}, "PBEsol+SOC": {"specific_resistance_fOhm_m2": 1.39, "conductance_per_fOhm_m2": 0.3738, "perfect_crystal's_ballistic_conductance_per_fOhm_m2": 0.777, "percent_of_channels_reflected": 51.9, "program's_estimate_of_the_k_sum's_error_in_the_conductance_percent": 0.9}}, "clean_boundary's_specific_resistance_fOhm_m2": {"r²SCAN": 1.17, "PBEsol": 1.1, "LAK": 1.37, "PBEsol+SOC": 1.28}, "added_resistance_fOhm_m2": {"r²SCAN": 0.13, "PBEsol": 0.1, "LAK": 0.2, "PBEsol+SOC": 0.11}, "added_as_percent_of_the_clean": {"r²SCAN": 11, "PBEsol": 9, "LAK": 15, "PBEsol+SOC": 8}, "agreement": "All 4 methods with a value have it raise the resistance, by 8% to 15%.", "in_r²SCAN": {"guest's_neighbours_within_1.25_times_its_shortest_bonds_A": {"W": [2.48, 2.52, 2.59, 2.71, 2.72, 2.72, 2.73, 2.87, 2.98, 2.98, 3.09, 3.12]}, "widening_over_the_clean_boundary_A": -0.07, "grains'_slide_from_the_start_A": 0.12, "largest_change_in_a_distance_under_3.5_A_from_the_start_A": 0.11, "guest's_Bader_charge_e": -0.55}, "notes_on_the_results": {"doubts": ["In r²SCAN and PBEsol and LAK and PBEsol+SOC this cell or the clean one lacks the second, refined self-consistent run, so their difference is less sure.", "In the transmission's longer slab r²SCAN leaves a force of 0.10 eV/Å on a relaxed atom."]}}, {"guests_per_nm2": 2.66, "guests'_spacing_along_their_rows_and_between_those_A": [5.5, 6.8], "doubts": ["Some of these results are doubtful; see the notes after them."], "results": {"r²SCAN": {"specific_resistance_fOhm_m2": 1.41, "conductance_per_fOhm_m2": 0.3818, "perfect_crystal's_ballistic_conductance_per_fOhm_m2": 0.829, "percent_of_channels_reflected": 54.0, "program's_estimate_of_the_k_sum's_error_in_the_conductance_percent": 0.8}, "PBEsol": {"specific_resistance_fOhm_m2": 1.32, "conductance_per_fOhm_m2": 0.4134, "perfect_crystal's_ballistic_conductance_per_fOhm_m2": 0.912, "percent_of_channels_reflected": 54.7, "program's_estimate_of_the_k_sum's_error_in_the_conductance_percent": 0.8}, "LAK": {"specific_resistance_fOhm_m2": 1.68, "conductance_per_fOhm_m2": 0.3265, "perfect_crystal's_ballistic_conductance_per_fOhm_m2": 0.724, "percent_of_channels_reflected": 54.9, "program's_estimate_of_the_k_sum's_error_in_the_conductance_percent": 0.8}, "PBEsol+SOC": {"specific_resistance_fOhm_m2": 1.55, "conductance_per_fOhm_m2": 0.3518, "perfect_crystal's_ballistic_conductance_per_fOhm_m2": 0.776, "percent_of_channels_reflected": 54.7, "program's_estimate_of_the_k_sum's_error_in_the_conductance_percent": 0.9}}, "clean_boundary's_specific_resistance_fOhm_m2": {"r²SCAN": 1.17, "PBEsol": 1.1, "LAK": 1.37, "PBEsol+SOC": 1.28}, "added_resistance_fOhm_m2": {"r²SCAN": 0.24, "PBEsol": 0.22, "LAK": 0.31, "PBEsol+SOC": 0.27}, "added_as_percent_of_the_clean": {"r²SCAN": 21, "PBEsol": 20, "LAK": 22, "PBEsol+SOC": 21}, "agreement": "All 4 methods with a value have it raise the resistance, by 20% to 22%.", "in_r²SCAN": {"guest's_neighbours_within_1.25_times_its_shortest_bonds_A": {"W": [2.44, 2.5, 2.56, 2.65, 2.66, 2.74, 2.74, 2.75, 2.85, 3.01, 3.02]}, "widening_over_the_clean_boundary_A": -0.22, "grains'_slide_from_the_start_A": 0.39, "largest_change_in_a_distance_under_3.5_A_from_the_start_A": 0.34, "guest's_Bader_charge_e": -0.57}, "notes_on_the_results": {"doubts": ["From its start at the searched site the grains slid by 0.4 Å, and neighbours' distances changed by up to 0.3 Å. So the boundary has changed its form, and the added resistance includes that.", "In r²SCAN and PBEsol and LAK and PBEsol+SOC this cell or the clean one lacks the second, refined self-consistent run, so their difference is less sure.", "In the transmission's longer slab r²SCAN leaves a force of 0.10 eV/Å on a relaxed atom."]}}, {"guests_per_nm2": 5.32, "guests'_spacing_along_their_rows_and_between_those_A": [2.7, 6.8], "doubts": ["Some of these results are doubtful; see the notes after them."], "results": {"r²SCAN": {"specific_resistance_fOhm_m2": 1.58, "conductance_per_fOhm_m2": 0.3596, "perfect_crystal's_ballistic_conductance_per_fOhm_m2": 0.831, "percent_of_channels_reflected": 56.7, "program's_estimate_of_the_k_sum's_error_in_the_conductance_percent": 0.7}, "PBEsol": {"specific_resistance_fOhm_m2": 1.39, "conductance_per_fOhm_m2": 0.4026, "perfect_crystal's_ballistic_conductance_per_fOhm_m2": 0.914, "percent_of_channels_reflected": 55.9, "program's_estimate_of_the_k_sum's_error_in_the_conductance_percent": 0.7}, "LAK": {"specific_resistance_fOhm_m2": 2.01, "conductance_per_fOhm_m2": 0.295, "perfect_crystal's_ballistic_conductance_per_fOhm_m2": 0.725, "percent_of_channels_reflected": 59.3, "program's_estimate_of_the_k_sum's_error_in_the_conductance_percent": 0.7}, "PBEsol+SOC": {"specific_resistance_fOhm_m2": 1.6, "conductance_per_fOhm_m2": 0.3457, "perfect_crystal's_ballistic_conductance_per_fOhm_m2": 0.776, "percent_of_channels_reflected": 55.4, "program's_estimate_of_the_k_sum's_error_in_the_conductance_percent": 0.8}}, "clean_boundary's_specific_resistance_fOhm_m2": {"r²SCAN": 1.17, "PBEsol": 1.1, "LAK": 1.37, "PBEsol+SOC": 1.28}, "added_resistance_fOhm_m2": {"r²SCAN": 0.4, "PBEsol": 0.29, "LAK": 0.64, "PBEsol+SOC": 0.32}, "added_as_percent_of_the_clean": {"r²SCAN": 34, "PBEsol": 26, "LAK": 46, "PBEsol+SOC": 25}, "agreement": "All 4 methods with a value have it raise the resistance, by 25% to 46%.", "in_r²SCAN": {"guest's_neighbours_within_1.25_times_its_shortest_bonds_A": {"W": [2.37, 2.46, 2.48, 2.58, 2.6, 2.69, 2.8, 2.86], "Ni": [2.74, 2.74]}, "widening_over_the_clean_boundary_A": -0.38, "grains'_slide_from_the_start_A": 0.69, "largest_change_in_a_distance_under_3.5_A_from_the_start_A": 0.59, "guest's_Bader_charge_e": -0.6}, "notes_on_the_results": {"doubts": ["From its start at the searched site the grains slid by 0.7 Å, and neighbours' distances changed by up to 0.6 Å. So the boundary has changed its form, and the added resistance includes that.", "In r²SCAN and PBEsol and LAK and PBEsol+SOC this cell or the clean one lacks the second, refined self-consistent run, so their difference is less sure."]}}], "the_boundary": {"about": "In r²SCAN, for the clean boundary in the periodic bicrystal. A bond joins atoms within 3.83 Å. An atom is disturbed if its neighbours lie, as a root mean square, over a tenth of the shortest bond from their places in either grain.", "lattice_constants_A": [3.169, 3.169, 3.169], "energy_J_m2": 2.531, "excess_volume_A3_per_A2": 0.29, "repeat's_area_A2": 18.8, "the_boundary's_plane_is": "no mirror or glide plane", "disturbed_atoms_per_nm2": 31.9, "net_bonds_missing_per_nm2": 5.3, "shortest_distances_A": {"bicrystal": {"W–W": 2.55}, "bulk": {"W–W": 2.74}}}, "structure_at_5.32_guests_per_nm2": {"guest's_place_among_the_atoms_between_counted_from_0": 11, "repeat_in_the_plane_A": [[2.7444, 0.0, 0.0], [-0.9148, 6.8458, 0.0]], "lower_crystal": {"fills_the_heights_below_A": 3.388, "vectors_A": [[2.7444, 0.0, 0.0], [-0.9148, 6.8458, 0.0], [-0.9148, 2.4449, 0.8469]], "atoms_A": [["W", 1.321, 4.622, 6.353]]}, "atoms_between_A": [["W", 0.408, 4.13, 3.815], ["W", -0.512, 6.576, 4.655], ["W", 2.232, 2.172, 5.506], ["W", 1.314, 4.617, 6.349], ["W", 1.318, 0.218, 7.198], ["W", 0.405, 2.666, 8.055], ["W", -0.521, 5.105, 8.882], ["W", 2.24, 0.711, 9.733], ["W", 1.338, 3.168, 10.626], ["W", 0.335, 5.558, 11.379], ["W", 0.58, 1.255, 12.237], ["Ni", 1.235, 6.145, 13.492], ["W", 2.065, 3.703, 13.572], ["W", 0.055, 1.298, 14.806], ["W", 0.082, 5.637, 15.599], ["W", 0.991, 3.258, 16.377], ["W", 1.913, 0.792, 17.286], ["W", 1.911, 5.187, 18.119], ["W", 0.08, 2.751, 18.95], ["W", 0.993, 0.304, 19.812], ["W", 0.995, 4.702, 20.657], ["W", 1.907, 2.263, 21.504], ["W", -0.832, 6.664, 22.346]], "upper_crystal": {"fills_the_heights_above_A": 22.771, "vectors_A": [[-2.7444, 0.0, 0.0], [0.9148, -6.8458, 0.0], [0.9148, -2.4449, 0.8469]], "atoms_A": [["W", 0.079, 2.755, 18.959]]}}, "run_times": ["r²SCAN relaxation between two leads, in our DFT code, 2 runs (39 atoms): 52 to 119 s each on 16 vCPUs (AMD EPYC, Intel Xeon 6975P-C).", "r²SCAN relaxation of a bicrystal and its third vector, in our DFT code, 2 runs (150 atoms): 508 to 561 s each on 32 vCPUs (Intel Xeon).", "r²SCAN relaxation between two leads, in our DFT code, 2 runs (78 to 195 atoms): 163 to 579 s each on 32 vCPUs (AMD EPYC, Intel Xeon).", "r²SCAN transmission in our DFT code (295 atoms): 710 s on one H100.", "PBEsol transmission in our DFT code (295 atoms): 623 s on one H100.", "LAK transmission in our DFT code (295 atoms): 898 s on one H100.", "PBEsol+SOC transmission in our DFT code, 2 runs (118 to 295 atoms): 724 to 5,379 s each on one H100.", "r²SCAN transmission in our DFT code, 2 runs (59 atoms): 2,850 to 3,167 s each on 16 vCPUs (Intel Xeon, Intel Xeon Platinum 8488C).", "PBEsol transmission in our DFT code, 2 runs (59 atoms): 2,179 to 2,422 s each on 16 vCPUs (AMD EPYC 9755, Intel Xeon).", "LAK transmission in our DFT code, 2 runs (59 atoms): 2,414 to 3,850 s each on 16 vCPUs (Intel Xeon, Intel Xeon 6975P-C).", "PBEsol+SOC transmission in our DFT code, 2 runs (59 atoms): 3,143 to 4,481 s each on 32 vCPUs (AMD EPYC).", "r²SCAN relaxation of a bicrystal and its third vector, in our DFT code, 4 runs (30 to 60 atoms): 74 to 217 s each on 16 vCPUs (AMD EPYC, Intel Xeon 6975P-C).", "r²SCAN transmission in our DFT code (118 atoms): 2,323 s on 32 vCPUs (Intel Xeon).", "PBEsol transmission in our DFT code (118 atoms): 1,400 s on 32 vCPUs (AMD EPYC).", "LAK transmission in our DFT code (118 atoms): 5,827 s on 32 vCPUs (AMD EPYC 9755)."]}